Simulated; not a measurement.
{"formula": "HfS2", "space_group": "P-3m1", "property": "point defect", "of": {"defect": "S vacancy"}, "method": {"name": "HSE06 supercell at one k-point, with the atoms relaxed from where r²SCAN+rVV10 left them after a search in PBEsol, and corrected for its size, with r²SCAN+rVV10's changes of energy in a larger supercell of 108 atoms", "program": "VASP 6.6.1, with our DFT code for the band gap and the permittivities, and pydefect 0.10.1 for the correction", "known_error": "Seven anion vacancies' levels were 0.5 eV from measured ones on average; those tests had no larger supercell and no relaxation in the hybrid."}, "notes": ["Charges from +2 to 0 were calculated, in a supercell of 54 atoms whose images lie 10.9 Å apart. There, at one mean-value k-point, away from Γ, VASP relaxed five defect structures with PBEsol, and then, with r²SCAN+rVV10, the best at each charge that the defect held. A relaxation stops, often at its first step in the second functional, once it is predicted to gain under 4 meV more in the first or 8 meV in the second, and that gain is counted. One that runs out of steps may have up to 50 meV left. The size correction (after Kumagai and Oba) uses a static permittivity of 5 to 36 by axis.", "The remaining notes are on the crystal's structure and ground state.", "The gap in r²SCAN+rVV10 is typically 20 to 30% too narrow, by our tests."], "caution": "Some of these results are doubtful; see the notes after them.", "structure": {"cell": {"a": 3.63, "c": 5.88}, "sites": [["Hf", "1a", 0, 0, 0], ["S", "2d", "1/3", "2/3", 0.2445]], "relaxed_in": "r²SCAN+rVV10", "starting_structure": "a calculated one from the Materials Project"}, "values": {"host_band_gap_eV": 1.88, "stable_charges": [2, 1, 0], "further_charges_may_be_stable": true, "transition_levels": [{"charges": "+2/+1", "above_valence_band_eV": null, "below_conduction_band_eV": null}, {"charges": "+1/0", "above_valence_band_eV": null, "below_conduction_band_eV": null}]}, "ground_state": {"method": "r²SCAN+rVV10", "program": "our DFT code", "energy_above_hull_meV_per_atom": 0, "magnetic_order": "none"}, "notes_on_the_results": {"notes": ["VASP then relaxed the perfect cell and two of the defect's structures in HSE06, on the same lattice but without dispersion forces. The perfect cell's atoms moved by up to 0.01 Å, which gained 0.01 eV, and the defect's structures were given the same moves beforehand. The valence-band top is the perfect cell's highest level, moved by r²SCAN's step from its k-point to the true top. The gap of 1.88 eV is HSE06's by our DFT code on r²SCAN's structure, plus the 0.02 eV by which relaxing widened it at the cell's k-point. These values leave out spin–orbit coupling, which hardly changes the ground state's gap.", "A carrier is widely spread in the hybrid. In so small a cell its exchange with itself and the size correction then make its level too deep, so that isn't settled.", "With r²SCAN+rVV10, VASP also relaxed the states that are stable or nearly so in a larger supercell, of 108 atoms whose images lie 13.9 Å apart, and corrected them likewise. That changed their energies by −0.43 eV at +2 and −0.14 eV at +1. HSE06 wasn't run in that cell, and its energies at those charges are given the same changes.", "As the Fermi level rises through the gap, the defect's charge goes from +2 to +1, then 0. (+2/+1) isn't settled, and came out 1.63 eV above the valence-band top and 0.24 eV below the conduction-band bottom. (+1/0) isn't settled: at a charge of 0, a further electron may well be held like the one before it, but this method can't show by how much. It isn't known whether the defect can turn negative.", "Counting from the valence-band top, the study from r²SCAN+rVV10's energies, in HSE06's gap of 1.86 eV on r²SCAN's structure, has (+2/+1) shallow, about 0.095 eV from the conduction-band bottom by a hydrogen-like model; (+1/0) shallow, about 0.024 eV from the conduction-band bottom by a hydrogen-like model.", "At a charge of +2, its 3 nearest Hf (at first 2.54 Å away) move about 0.35 Å outwards. At a charge of +1, with one unpaired electron and 76% of the atoms' spin on six Hf, its 3 nearest Hf (at first 2.54 Å away) move about 0.35 Å outwards.", "The defect's own relaxation in HSE06 gained 0.02 eV at +2 and 0.01 eV at +1. At a charge of +1 a carrier has a wide orbital, which in so small a cell gains up to 0.11 eV too much by exchange with itself, so it may be bound that much less.", "The following capture's numbers are only for information, and aren't settled, since its level isn't. At a charge of +1 the defect can capture a hole from the valence-band top, which frees 1.63 eV. The atoms then move, by 1.0 amu^½ Å in mass-weighted distance, and give 0.19 eV to phonons, so the emission peaks at 1.45 eV. Of that relaxation, 0.15 eV is the correction for the cell's size, mostly for the ions' polarisation beyond it. The motion and its forces are only those within the cell. They relax too little within the cell for the phonons' energy to be told from noise, but by a classical estimate the band is 0.23 eV wide at half its height at 300 K. As it came, that energy is 31 meV, for a Huang–Rhys factor of 6.0, which is only for information. The two states' parabolas cross 2.8 eV up, which is the classical barrier to capture without light. Any error in HSE06's gap passes into these energies.", "The remaining notes are on the crystal's structure and ground state.", "Only estimates put some other structures of this formula higher, so one may still be lower. They rest on stored DFT results in our DFT code's r²SCAN, shifted by a fit to the scale of our DFT code's r²SCAN+rVV10. Only the shift depends on structures that a learned potential relaxed."]}, "run_times": {"this_property": ["Our DFT code, r²SCAN single point, 2 runs (3 atoms): 3 s (196 k-points) and 5 s (700 k-points) on 4 vCPUs (AMD EPYC).", "Our DFT code, r²SCAN single point with band energies, 3 runs (3 atoms): from 4 s (320 k-points, bands at 4 k-points) to 6 s (196 k-points, bands at 119 k-points) on 4 vCPUs (AMD EPYC), summing to 15 s.", "Our DFT code, HSE06 single point with band energies (3 atoms, 288 k-points, bands at 4 k-points): 27 s on 16 vCPUs (AMD EPYC).", "Our DFT code, r²SCAN DFPT Γ-point phonons, permittivity and Born charges with their ground state (3 atoms, 288 k-points, 288-point k-mesh for the density and further k-points of its own for the field's response): 22 s on 4 vCPUs (AMD EPYC).", "pydefect, finite-size charge corrections, 13 runs: 2 to 3 s each on 4 vCPUs, summing to 32 s.", "Its runs, timed or not, include those on the perfect crystal, and the semilocal search for the defect's structures."]}}